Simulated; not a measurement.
{"formula": "Rh3Ga16", "space_group": "Ccce", "property": "Bader charges", "method": {"name": "r²SCAN, with Bader's analysis of the density", "program": "our DFT code", "known_error": "In our tests on over 100 crystals, our DFT code's and VASP's mean charges of an element differed by 0.01 e in the median, and by about 0.3 e at most, in perchlorates, where our DFT code's match a calculation with all the electrons."}, "notes": ["Sites are numbered by element in the order of the structure's list, and are given only where an element's atoms differ by 0.05 e or more.", "A Bader charge is not an oxidation state: in a salt it's usually smaller, and in an alloy it also counts how the atoms share the space.", "Our own script averages the atoms' charges, and gives any maximum of the density on a bond between two like atoms of a non-metal or metalloid to those atoms.", "Electrons between the atoms, as in an electride, count as an atom's unless the density has a maximum there."], "values": {"mean_charges_e": {"Rh": -1.0, "Ga": 0.19}, "charges_of_unlike_sites_e": {"Ga1": 0.09, "Ga2": 0.32, "Ga3": 0.12, "Ga4": 0.19, "Ga5": 0.23}, "mean_basin_volumes_Å3": {"Rh": 18.3, "Ga": 16.4}}, "structure": {"origin_choice": 2, "cell": {"a": 6.482, "b": 30.238, "c": 6.467}, "sites": [["Rh", "4a", 0, 0.25, 0.25], ["Rh", "8f", 0, 0.09, 0.25], ["Ga", "8f", 0, 0.0091, 0.25], ["Ga", "8f", 0, 0.1705, 0.25], ["Ga", "16i", 0.1451, 0.1277, 0.6038], ["Ga", "16i", 0.1496, 0.2169, 0.6005], ["Ga", "16i", 0.1585, 0.0614, 0.9078]], "relaxed_in": "r²SCAN", "starting_structure": "a calculated one from the Materials Project"}, "ground_state": {"method": "r²SCAN", "program": "our DFT code", "energy_above_hull_meV_per_atom": 1, "magnetic_order": "none"}, "run_times": {"this_property": ["Our DFT code, r²SCAN single point with Bader charges (38 atoms, 160 k-points): 74 s on 16 vCPUs (AMD EPYC)."]}}